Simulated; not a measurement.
{"formula": "Ba2RhP", "space_group": "R3m", "property": "one free layer's structure and bands, and the energy to peel it off the crystal", "method": {"name": "r²SCAN+rVV10", "program": "dft", "known_error": "Layers with moments or a Hubbard U are all but untested against measurement, and in our tests of r²SCAN+rVV10 on others its exfoliation energies lay within the wide scatter of measurements for three crystals and 35% under the one measurement for a fourth, and of gapless layers only graphene has been compared, whose work function it put 0.3 eV too low."}, "notes": ["The layer's values leave out spin–orbit coupling.", "r²SCAN can give a metal moments that the real one lacks, so the layer's may be false, and so may the bands that it has with them.", "The layer was relaxed with about 14 Å of vacuum between its images, keeping its symmetry, and wasn't tested for distortions or unstable vibrations. Its cell is converged to about 0.3% by its stress, with any steps made between relaxations in fixed cells.", "The space group and the ground state are the bulk crystal's, as are the sizes of the errors in the later notes, though their warnings about the method hold for the layer too."], "caution": "Some of these results are doubtful; see the notes after them.", "values": {"exfoliation_energy_meV_per_Å2": 36.6, "exfoliation_energy_meV_per_atom": 144, "layer_band_gap_eV": 0.0, "layer_states_at_fermi_level_per_eV_per_atom": 0.38, "layer_work_function_eV": 2.9, "layer_magnetic_order": "ferromagnetic", "layer_net_moment_μB_per_formula_unit": 0.53, "layer_thickness_between_outermost_nuclei_Å": 3.98, "layer_strain_when_freed_percent": 1.0, "layer_spacing_in_the_crystal_Å": 8.74, "shortest_contact_between_layers_Å": 5.24}, "structure": {"free_layer": {"layer_group_in_its_standard_setting": "p-6m2", "cell": {"a": 4.304, "b": 4.304, "gamma": 120.0}, "columns": ["element", "x", "y", "height_Å"], "atoms": [["Ba", 0.0, 0.0, -1.99], ["Ba", 0.0, 0.0, 1.99], ["Rh", 0.3333, 0.6667, 0.0], ["P", 0.6667, 0.3333, 0.0]], "relaxed_in": "r²SCAN+rVV10"}, "bulk_crystal": {"cell": {"a": 4.262, "c": 26.21}, "sites": [["Ba", "3a", 0, 0, 0], ["Ba", "3a", 0, 0, 0.157], ["Rh", "3a", 0, 0, 0.4116], ["P", "3a", 0, 0, 0.7454]], "relaxed_in": "r²SCAN+rVV10", "starting_structure": "a calculated one from the Alexandria database"}}, "ground_state": {"method": "r²SCAN+rVV10", "program": "dft", "energy_above_hull_meV_per_atom": 55, "magnetic_order": "none"}, "notes_on_the_results": {"notes": ["Those differ slightly, which adds to the error of any difference between the runs, and can by itself fail a check.", "Unlike the crystal, the free layer has moments, from a start with parallel spins, which alone was tried.", "The shortest contact between the crystal's layers is Ba–Ba, which may be partly a chemical bond, unlike those in the van der Waals crystals of our tests."]}, "run_times": {"this_property": ["r²SCAN+rVV10 single point (4 atoms, 1,352 k-points): 50 s on 4 vCPUs (AMD EPYC).", "r²SCAN+rVV10 single point (4 atoms, 1,352 k-points): 20 s on 16 vCPUs (AMD EPYC).", "r²SCAN+rVV10 single point, 4 runs (4 atoms, 169 k-points, cell with vacuum): from 19 s to 71 s (spin-polarised) on 4 vCPUs (AMD EPYC), summing to 3.5 min.", "r²SCAN+rVV10 relaxation in a fixed cell, 3 runs (4 atoms, 169 k-points, spin-polarised, cell with vacuum, 4 steps): 42 to 48 s each on 16 vCPUs (AMD EPYC), summing to 2.2 min.", "r²SCAN+rVV10 single point with band energies (4 atoms, 169 k-points, bands at 90 k-points, spin-polarised, cell with vacuum): 29 s on 16 vCPUs (AMD EPYC).", "Together these used 66 vCPU-minutes."]}}